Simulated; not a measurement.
{"series": "A molecule breaks one of a surface atom's bonds (the etchant: HCOOH; the proton's relay: none; the atom's end groups: (OH); the atom's bonds to the solid: 3; the kind of bond: one to the solid)", "what_changes": "the surface and its site, and where an atom has unlike bonds the one that breaks", "about": "These values are gathered from the members' own records, and the series may have further members that aren't given here. A pair of members is compared in the methods that have both. The methods disagree on it if two put it in opposite orders, each by more than any stated margin, and it's otherwise too close to tell if one is within that margin. Signs are counted likewise. A percentage is null where the mean size is within the margin. Agreement between methods doesn't show that they're right.", "quantities": [{"quantity": "the barrier from the lowest earlier minimum on the surface to the saddle, in eV", "methods_and_checks": ["Plane-wave PAW DFT on slabs in VASP 6.6.1, with no zero-point terms. A learned potential proposed the structures, r²SCAN+rVV10 converged them, and any other method is a single point on those. Where 17 saddles from the same search were set against experiments, mostly for small molecules on silicon and metals, r²SCAN+rVV10's energy from the gas was off by 0.38 eV on average (70% of their mean size), and too low in 16. Against seven measured activation energies of eliminations from silanes, halodisilanes and germanes in the gas, r²SCAN+rVV10 with zero-point terms was off by 0.18 eV on average (8%), and missed our mark on the changes between like reactions (0.28 eV off, or about 100% of their mean size). On those molecules ωB97M-V (7%) and CCSD(T) (5%) met our marks. The highest step of one atom's removal didn't predict the measured activation energies of eight whole etches of Si and SiO₂, and missed our mark. Three of those, all by halogens or their atoms, had a stage for which no path to a stable product was found, and the other five were off by 0.8 eV on average (about 80%). These checks, and any counts of repeated searches, are from calculations in our DFT code, another code. The quickest 26 of 28 steps that were searched afresh in both codes had the same sort of outcome, though in one a search found only a part of the path. Their r²SCAN+rVV10 barriers and other energies differed by a mean 0.018 eV (under 2%), and by at most 0.05 eV but for two reaction energies (0.13 and 0.28 eV), whose searches probably found different products. The other 2 weren't compared. RPBE has no dispersion term, so can put a state that dispersion binds, as it does a large adsorbed molecule, far too high. The methods' agreement is therefore also counted without it. A value “on a cluster” is a hybrid's on the slab, corrected to the named method on a cluster that is cut from it, and so isn't independent of that hybrid's."], "members": [{"member": "amorphous SiO₂ with 4.1 OH per nm²; site 1; (*O)₃Si(OH); bond to *O (a back bond)", "note": "Its own record lists a doubt. Its saddle is very loose, or another motion's.", "r²SCAN+rVV10": 1.38, "CCSD(T) on a cluster": 1.48, "HSE06-D3(BJ)": 1.5, "rev-vdW-DF2": 1.41, "RPBE": 1.53, "ωB97M-V on a cluster": 1.44}, {"member": "α-cristobalite SiO₂(101) with 4.9 single silanols per nm²; site 1; (*O)₃Si(OH); bond to *O (a back bond)", "r²SCAN+rVV10": 1.61, "CCSD(T) on a cluster": 1.73, "HSE06-D3(BJ)": 1.7, "rev-vdW-DF2": 1.59, "RPBE": 1.9, "ωB97M-V on a cluster": 1.65}, {"member": "β-Si₃N₄(0001) with 6.0 NH₂ and 6.0 NH per nm²; site 1; (*N)₂(*NH)Si(OH); bond to *N (a back bond)", "note": "Its own record lists a doubt.", "r²SCAN+rVV10": 1.83, "CCSD(T) on a cluster": 1.99, "HSE06-D3(BJ)": 1.92, "rev-vdW-DF2": 1.86, "RPBE": 2.29, "ωB97M-V on a cluster": 1.92}], "agreement": {"margin": 0.03, "all methods but CCSD(T) on a cluster and RPBE and ωB97M-V on a cluster": {"on_each_member's_sign": {"agree": 3, "disagree": 0}, "on_each_pair's_order": {"agree": 3, "disagree": 0}}, "all methods": {"on_each_member's_sign": {"agree": 3, "disagree": 0}, "on_each_pair's_order": {"agree": 3, "disagree": 0}}, "HSE06-D3(BJ) against r²SCAN+rVV10": {"on_each_member's_sign": {"agree": 3, "disagree": 0}, "on_each_pair's_order": {"agree": 3, "disagree": 0}, "mean_difference": 0.1, "mean_absolute_difference_as_percent_of_the_mean_size": 6.2, "mean_absolute_difference_in_changes_between_members_as_percent_of_their_mean_size": 6.7}, "rev-vdW-DF2 against r²SCAN+rVV10": {"on_each_member's_sign": {"agree": 3, "disagree": 0}, "on_each_pair's_order": {"agree": 3, "disagree": 0}, "mean_difference": 0.0133, "mean_absolute_difference_as_percent_of_the_mean_size": 1.7, "mean_absolute_difference_in_changes_between_members_as_percent_of_their_mean_size": 11.1}, "CCSD(T) on a cluster against r²SCAN+rVV10": {"on_each_member's_sign": {"agree": 3, "disagree": 0}, "on_each_pair's_order": {"agree": 3, "disagree": 0}, "mean_difference": 0.127, "mean_absolute_difference_as_percent_of_the_mean_size": 7.9, "mean_absolute_difference_in_changes_between_members_as_percent_of_their_mean_size": 13.3}, "RPBE against r²SCAN+rVV10": {"on_each_member's_sign": {"agree": 3, "disagree": 0}, "on_each_pair's_order": {"agree": 3, "disagree": 0}, "mean_difference": 0.3, "mean_absolute_difference_as_percent_of_the_mean_size": 18.7, "mean_absolute_difference_in_changes_between_members_as_percent_of_their_mean_size": 68.9}, "ωB97M-V on a cluster against r²SCAN+rVV10": {"on_each_member's_sign": {"agree": 3, "disagree": 0}, "on_each_pair's_order": {"agree": 3, "disagree": 0}, "mean_difference": 0.0633, "mean_absolute_difference_as_percent_of_the_mean_size": 3.9, "mean_absolute_difference_in_changes_between_members_as_percent_of_their_mean_size": 11.1}}}, {"quantity": "the largest rise on the whole way from the reactants to the products, any desorption included, in eV", "methods_and_checks": ["Plane-wave PAW DFT on slabs in VASP 6.6.1, with no zero-point terms. A learned potential proposed the structures, r²SCAN+rVV10 converged them, and any other method is a single point on those. Where 17 saddles from the same search were set against experiments, mostly for small molecules on silicon and metals, r²SCAN+rVV10's energy from the gas was off by 0.38 eV on average (70% of their mean size), and too low in 16. Against seven measured activation energies of eliminations from silanes, halodisilanes and germanes in the gas, r²SCAN+rVV10 with zero-point terms was off by 0.18 eV on average (8%), and missed our mark on the changes between like reactions (0.28 eV off, or about 100% of their mean size). On those molecules ωB97M-V (7%) and CCSD(T) (5%) met our marks. The highest step of one atom's removal didn't predict the measured activation energies of eight whole etches of Si and SiO₂, and missed our mark. Three of those, all by halogens or their atoms, had a stage for which no path to a stable product was found, and the other five were off by 0.8 eV on average (about 80%). These checks, and any counts of repeated searches, are from calculations in our DFT code, another code. The quickest 26 of 28 steps that were searched afresh in both codes had the same sort of outcome, though in one a search found only a part of the path. Their r²SCAN+rVV10 barriers and other energies differed by a mean 0.018 eV (under 2%), and by at most 0.05 eV but for two reaction energies (0.13 and 0.28 eV), whose searches probably found different products. The other 2 weren't compared. RPBE has no dispersion term, so can put a state that dispersion binds, as it does a large adsorbed molecule, far too high. The methods' agreement is therefore also counted without it. A value “on a cluster” is a hybrid's on the slab, corrected to the named method on a cluster that is cut from it, and so isn't independent of that hybrid's."], "members": [{"member": "amorphous SiO₂ with 4.1 OH per nm²; site 1; (*O)₃Si(OH); bond to *O (a back bond)", "note": "Its own record lists a doubt. Its saddle is very loose, or another motion's.", "r²SCAN+rVV10": 1.38, "CCSD(T) on a cluster": 1.48, "HSE06-D3(BJ)": 1.5, "rev-vdW-DF2": 1.41, "RPBE": 1.53, "ωB97M-V on a cluster": 1.44}, {"member": "α-cristobalite SiO₂(101) with 4.9 single silanols per nm²; site 1; (*O)₃Si(OH); bond to *O (a back bond)", "r²SCAN+rVV10": 1.61, "CCSD(T) on a cluster": 1.73, "HSE06-D3(BJ)": 1.7, "rev-vdW-DF2": 1.59, "RPBE": 1.95, "ωB97M-V on a cluster": 1.65}, {"member": "β-Si₃N₄(0001) with 6.0 NH₂ and 6.0 NH per nm²; site 1; (*N)₂(*NH)Si(OH); bond to *N (a back bond)", "note": "Its own record lists a doubt.", "r²SCAN+rVV10": 1.83, "CCSD(T) on a cluster": 1.99, "HSE06-D3(BJ)": 1.92, "rev-vdW-DF2": 1.86, "RPBE": 2.29, "ωB97M-V on a cluster": 1.92}], "agreement": {"margin": 0.03, "all methods but CCSD(T) on a cluster and RPBE and ωB97M-V on a cluster": {"on_each_member's_sign": {"agree": 3, "disagree": 0}, "on_each_pair's_order": {"agree": 3, "disagree": 0}}, "all methods": {"on_each_member's_sign": {"agree": 3, "disagree": 0}, "on_each_pair's_order": {"agree": 3, "disagree": 0}}, "HSE06-D3(BJ) against r²SCAN+rVV10": {"on_each_member's_sign": {"agree": 3, "disagree": 0}, "on_each_pair's_order": {"agree": 3, "disagree": 0}, "mean_difference": 0.1, "mean_absolute_difference_as_percent_of_the_mean_size": 6.2, "mean_absolute_difference_in_changes_between_members_as_percent_of_their_mean_size": 6.7}, "rev-vdW-DF2 against r²SCAN+rVV10": {"on_each_member's_sign": {"agree": 3, "disagree": 0}, "on_each_pair's_order": {"agree": 3, "disagree": 0}, "mean_difference": 0.0133, "mean_absolute_difference_as_percent_of_the_mean_size": 1.7, "mean_absolute_difference_in_changes_between_members_as_percent_of_their_mean_size": 11.1}, "CCSD(T) on a cluster against r²SCAN+rVV10": {"on_each_member's_sign": {"agree": 3, "disagree": 0}, "on_each_pair's_order": {"agree": 3, "disagree": 0}, "mean_difference": 0.127, "mean_absolute_difference_as_percent_of_the_mean_size": 7.9, "mean_absolute_difference_in_changes_between_members_as_percent_of_their_mean_size": 13.3}, "RPBE against r²SCAN+rVV10": {"on_each_member's_sign": {"agree": 3, "disagree": 0}, "on_each_pair's_order": {"agree": 3, "disagree": 0}, "mean_difference": 0.317, "mean_absolute_difference_as_percent_of_the_mean_size": 19.7, "mean_absolute_difference_in_changes_between_members_as_percent_of_their_mean_size": 68.9}, "ωB97M-V on a cluster against r²SCAN+rVV10": {"on_each_member's_sign": {"agree": 3, "disagree": 0}, "on_each_pair's_order": {"agree": 3, "disagree": 0}, "mean_difference": 0.0633, "mean_absolute_difference_as_percent_of_the_mean_size": 3.9, "mean_absolute_difference_in_changes_between_members_as_percent_of_their_mean_size": 11.1}}}, {"quantity": "the saddle's energy from the gas, in eV", "methods_and_checks": ["Plane-wave PAW DFT on slabs in VASP 6.6.1, with no zero-point terms. A learned potential proposed the structures, r²SCAN+rVV10 converged them, and any other method is a single point on those. Where 17 saddles from the same search were set against experiments, mostly for small molecules on silicon and metals, r²SCAN+rVV10's energy from the gas was off by 0.38 eV on average (70% of their mean size), and too low in 16. Against seven measured activation energies of eliminations from silanes, halodisilanes and germanes in the gas, r²SCAN+rVV10 with zero-point terms was off by 0.18 eV on average (8%), and missed our mark on the changes between like reactions (0.28 eV off, or about 100% of their mean size). On those molecules ωB97M-V (7%) and CCSD(T) (5%) met our marks. The highest step of one atom's removal didn't predict the measured activation energies of eight whole etches of Si and SiO₂, and missed our mark. Three of those, all by halogens or their atoms, had a stage for which no path to a stable product was found, and the other five were off by 0.8 eV on average (about 80%). These checks, and any counts of repeated searches, are from calculations in our DFT code, another code. The quickest 26 of 28 steps that were searched afresh in both codes had the same sort of outcome, though in one a search found only a part of the path. Their r²SCAN+rVV10 barriers and other energies differed by a mean 0.018 eV (under 2%), and by at most 0.05 eV but for two reaction energies (0.13 and 0.28 eV), whose searches probably found different products. The other 2 weren't compared. RPBE has no dispersion term, so can put a state that dispersion binds, as it does a large adsorbed molecule, far too high. The methods' agreement is therefore also counted without it. A value “on a cluster” is a hybrid's on the slab, corrected to the named method on a cluster that is cut from it, and so isn't independent of that hybrid's."], "members": [{"member": "amorphous SiO₂ with 4.1 OH per nm²; site 1; (*O)₃Si(OH); bond to *O (a back bond)", "note": "Its own record lists a doubt. Its saddle is very loose, or another motion's.", "r²SCAN+rVV10": 0.45, "CCSD(T) on a cluster": 0.58, "HSE06-D3(BJ)": 0.59, "rev-vdW-DF2": 0.54, "RPBE": 1.23, "ωB97M-V on a cluster": 0.54}, {"member": "α-cristobalite SiO₂(101) with 4.9 single silanols per nm²; site 1; (*O)₃Si(OH); bond to *O (a back bond)", "r²SCAN+rVV10": 0.76, "CCSD(T) on a cluster": 0.94, "HSE06-D3(BJ)": 0.87, "rev-vdW-DF2": 0.8, "RPBE": 1.53, "ωB97M-V on a cluster": 0.85}, {"member": "β-Si₃N₄(0001) with 6.0 NH₂ and 6.0 NH per nm²; site 1; (*N)₂(*NH)Si(OH); bond to *N (a back bond)", "note": "Its own record lists a doubt.", "r²SCAN+rVV10": 1.08, "CCSD(T) on a cluster": 1.31, "HSE06-D3(BJ)": 1.24, "rev-vdW-DF2": 1.2, "RPBE": 2.15, "ωB97M-V on a cluster": 1.23}], "agreement": {"margin": 0.03, "all methods but CCSD(T) on a cluster and RPBE and ωB97M-V on a cluster": {"on_each_member's_sign": {"agree": 3, "disagree": 0}, "on_each_pair's_order": {"agree": 3, "disagree": 0}}, "all methods": {"on_each_member's_sign": {"agree": 3, "disagree": 0}, "on_each_pair's_order": {"agree": 3, "disagree": 0}}, "HSE06-D3(BJ) against r²SCAN+rVV10": {"on_each_member's_sign": {"agree": 3, "disagree": 0}, "on_each_pair's_order": {"agree": 3, "disagree": 0}, "mean_difference": 0.137, "mean_absolute_difference_as_percent_of_the_mean_size": 17.9, "mean_absolute_difference_in_changes_between_members_as_percent_of_their_mean_size": 7.9}, "rev-vdW-DF2 against r²SCAN+rVV10": {"on_each_member's_sign": {"agree": 3, "disagree": 0}, "on_each_pair's_order": {"agree": 3, "disagree": 0}, "mean_difference": 0.0833, "mean_absolute_difference_as_percent_of_the_mean_size": 10.9, "mean_absolute_difference_in_changes_between_members_as_percent_of_their_mean_size": 12.7}, "CCSD(T) on a cluster against r²SCAN+rVV10": {"on_each_member's_sign": {"agree": 3, "disagree": 0}, "on_each_pair's_order": {"agree": 3, "disagree": 0}, "mean_difference": 0.18, "mean_absolute_difference_as_percent_of_the_mean_size": 23.6, "mean_absolute_difference_in_changes_between_members_as_percent_of_their_mean_size": 15.9}, "RPBE against r²SCAN+rVV10": {"on_each_member's_sign": {"agree": 3, "disagree": 0}, "on_each_pair's_order": {"agree": 3, "disagree": 0}, "mean_difference": 0.873, "mean_absolute_difference_as_percent_of_the_mean_size": 114.4, "mean_absolute_difference_in_changes_between_members_as_percent_of_their_mean_size": 47.6}, "ωB97M-V on a cluster against r²SCAN+rVV10": {"on_each_member's_sign": {"agree": 3, "disagree": 0}, "on_each_pair's_order": {"agree": 3, "disagree": 0}, "mean_difference": 0.11, "mean_absolute_difference_as_percent_of_the_mean_size": 14.4, "mean_absolute_difference_in_changes_between_members_as_percent_of_their_mean_size": 9.5}}}, {"quantity": "the adsorption energy, in eV", "methods_and_checks": ["Plane-wave PAW DFT on slabs in VASP 6.6.1, with no zero-point terms. A learned potential proposed the structures, r²SCAN+rVV10 converged them, and any other method is a single point on those. Where 17 saddles from the same search were set against experiments, mostly for small molecules on silicon and metals, r²SCAN+rVV10's energy from the gas was off by 0.38 eV on average (70% of their mean size), and too low in 16. Against seven measured activation energies of eliminations from silanes, halodisilanes and germanes in the gas, r²SCAN+rVV10 with zero-point terms was off by 0.18 eV on average (8%), and missed our mark on the changes between like reactions (0.28 eV off, or about 100% of their mean size). On those molecules ωB97M-V (7%) and CCSD(T) (5%) met our marks. The highest step of one atom's removal didn't predict the measured activation energies of eight whole etches of Si and SiO₂, and missed our mark. Three of those, all by halogens or their atoms, had a stage for which no path to a stable product was found, and the other five were off by 0.8 eV on average (about 80%). These checks, and any counts of repeated searches, are from calculations in our DFT code, another code. The quickest 26 of 28 steps that were searched afresh in both codes had the same sort of outcome, though in one a search found only a part of the path. Their r²SCAN+rVV10 barriers and other energies differed by a mean 0.018 eV (under 2%), and by at most 0.05 eV but for two reaction energies (0.13 and 0.28 eV), whose searches probably found different products. The other 2 weren't compared. RPBE has no dispersion term, so can put a state that dispersion binds, as it does a large adsorbed molecule, far too high. The methods' agreement is therefore also counted without it. A value “on a cluster” is a hybrid's on the slab, corrected to the named method on a cluster that is cut from it, and so isn't independent of that hybrid's."], "members": [{"member": "amorphous SiO₂ with 4.1 OH per nm²; site 1; (*O)₃Si(OH); bond to *O (a back bond)", "note": "Its own record lists a doubt.", "r²SCAN+rVV10": -0.93, "CCSD(T) on a cluster": -0.9, "HSE06-D3(BJ)": -0.91, "rev-vdW-DF2": -0.87, "RPBE": -0.3, "ωB97M-V on a cluster": -0.9}, {"member": "α-cristobalite SiO₂(101) with 4.9 single silanols per nm²; site 1; (*O)₃Si(OH); bond to *O (a back bond)", "r²SCAN+rVV10": -0.85, "CCSD(T) on a cluster": -0.8, "HSE06-D3(BJ)": -0.83, "rev-vdW-DF2": -0.79, "RPBE": -0.37, "ωB97M-V on a cluster": -0.8}, {"member": "β-Si₃N₄(0001) with 6.0 NH₂ and 6.0 NH per nm²; site 1; (*N)₂(*NH)Si(OH); bond to *N (a back bond)", "note": "Its own record lists a doubt.", "r²SCAN+rVV10": -0.75, "CCSD(T) on a cluster": -0.67, "HSE06-D3(BJ)": -0.69, "rev-vdW-DF2": -0.66, "RPBE": -0.13, "ωB97M-V on a cluster": -0.69}], "agreement": {"margin": 0.03, "all methods but CCSD(T) on a cluster and RPBE and ωB97M-V on a cluster": {"on_each_member's_sign": {"agree": 3, "disagree": 0}, "on_each_pair's_order": {"agree": 3, "disagree": 0}}, "all methods": {"on_each_member's_sign": {"agree": 3, "disagree": 0}, "on_each_pair's_order": {"agree": 2, "disagree": 1}}, "HSE06-D3(BJ) against r²SCAN+rVV10": {"on_each_member's_sign": {"agree": 3, "disagree": 0}, "on_each_pair's_order": {"agree": 3, "disagree": 0}, "mean_difference": 0.0333, "mean_absolute_difference_as_percent_of_the_mean_size": 4.0, "mean_absolute_difference_in_changes_between_members_as_percent_of_their_mean_size": 22.2}, "rev-vdW-DF2 against r²SCAN+rVV10": {"on_each_member's_sign": {"agree": 3, "disagree": 0}, "on_each_pair's_order": {"agree": 3, "disagree": 0}, "mean_difference": 0.07, "mean_absolute_difference_as_percent_of_the_mean_size": 8.3, "mean_absolute_difference_in_changes_between_members_as_percent_of_their_mean_size": 16.7}, "CCSD(T) on a cluster against r²SCAN+rVV10": {"on_each_member's_sign": {"agree": 3, "disagree": 0}, "on_each_pair's_order": {"agree": 3, "disagree": 0}, "mean_difference": 0.0533, "mean_absolute_difference_as_percent_of_the_mean_size": 6.3, "mean_absolute_difference_in_changes_between_members_as_percent_of_their_mean_size": 27.8}, "RPBE against r²SCAN+rVV10": {"on_each_member's_sign": {"agree": 3, "disagree": 0}, "on_each_pair's_order": {"agree": 2, "disagree": 1}, "mean_difference": 0.577, "mean_absolute_difference_as_percent_of_the_mean_size": 68.4, "mean_absolute_difference_in_changes_between_members_as_percent_of_their_mean_size": 83.3}, "ωB97M-V on a cluster against r²SCAN+rVV10": {"on_each_member's_sign": {"agree": 3, "disagree": 0}, "on_each_pair's_order": {"agree": 3, "disagree": 0}, "mean_difference": 0.0467, "mean_absolute_difference_as_percent_of_the_mean_size": 5.5, "mean_absolute_difference_in_changes_between_members_as_percent_of_their_mean_size": 16.7}}}, {"quantity": "the reaction energy, in eV", "methods_and_checks": ["Plane-wave PAW DFT on slabs in VASP 6.6.1, with no zero-point terms. A learned potential proposed the structures, r²SCAN+rVV10 converged them, and any other method is a single point on those. Where 17 saddles from the same search were set against experiments, mostly for small molecules on silicon and metals, r²SCAN+rVV10's energy from the gas was off by 0.38 eV on average (70% of their mean size), and too low in 16. Against seven measured activation energies of eliminations from silanes, halodisilanes and germanes in the gas, r²SCAN+rVV10 with zero-point terms was off by 0.18 eV on average (8%), and missed our mark on the changes between like reactions (0.28 eV off, or about 100% of their mean size). On those molecules ωB97M-V (7%) and CCSD(T) (5%) met our marks. The highest step of one atom's removal didn't predict the measured activation energies of eight whole etches of Si and SiO₂, and missed our mark. Three of those, all by halogens or their atoms, had a stage for which no path to a stable product was found, and the other five were off by 0.8 eV on average (about 80%). These checks, and any counts of repeated searches, are from calculations in our DFT code, another code. The quickest 26 of 28 steps that were searched afresh in both codes had the same sort of outcome, though in one a search found only a part of the path. Their r²SCAN+rVV10 barriers and other energies differed by a mean 0.018 eV (under 2%), and by at most 0.05 eV but for two reaction energies (0.13 and 0.28 eV), whose searches probably found different products. The other 2 weren't compared. RPBE has no dispersion term, so can put a state that dispersion binds, as it does a large adsorbed molecule, far too high. The methods' agreement is therefore also counted without it. A value “on a cluster” is a hybrid's on the slab, corrected to the named method on a cluster that is cut from it, and so isn't independent of that hybrid's."], "members": [{"member": "amorphous SiO₂ with 4.1 OH per nm²; site 1; (*O)₃Si(OH); bond to *O (a back bond)", "note": "Its own record lists a doubt. It's to the lowest product found, which is at another bond or site than the path. The path's own is +0.35 eV in r²SCAN+rVV10.", "r²SCAN+rVV10": -1.06, "HSE06-D3(BJ)": -0.98, "rev-vdW-DF2": -0.94, "RPBE": -0.32}, {"member": "α-cristobalite SiO₂(101) with 4.9 single silanols per nm²; site 1; (*O)₃Si(OH); bond to *O (a back bond)", "note": "It's to the lowest product found, which is at another bond or site than the path. The path's own is +0.59 eV in r²SCAN+rVV10.", "r²SCAN+rVV10": -0.23, "HSE06-D3(BJ)": -0.1, "rev-vdW-DF2": -0.13, "RPBE": 0.49}, {"member": "β-Si₃N₄(0001) with 6.0 NH₂ and 6.0 NH per nm²; site 1; (*N)₂(*NH)Si(OH); bond to *N (a back bond)", "note": "Its own record lists a doubt. It's to the lowest product found, which is at another bond or site than the path. The path's own is +1.01 eV in r²SCAN+rVV10.", "r²SCAN+rVV10": 0.2, "HSE06-D3(BJ)": 0.35, "rev-vdW-DF2": 0.31, "RPBE": 0.92}], "agreement": {"margin": 0.03, "all methods but RPBE": {"on_each_member's_sign": {"agree": 3, "disagree": 0}, "on_each_pair's_order": {"agree": 3, "disagree": 0}}, "all methods": {"on_each_member's_sign": {"agree": 2, "disagree": 1}, "on_each_pair's_order": {"agree": 3, "disagree": 0}}, "HSE06-D3(BJ) against r²SCAN+rVV10": {"on_each_member's_sign": {"agree": 3, "disagree": 0}, "on_each_pair's_order": {"agree": 3, "disagree": 0}, "mean_difference": 0.12, "mean_absolute_difference_as_percent_of_the_mean_size": 24.2, "mean_absolute_difference_in_changes_between_members_as_percent_of_their_mean_size": 5.6}, "rev-vdW-DF2 against r²SCAN+rVV10": {"on_each_member's_sign": {"agree": 3, "disagree": 0}, "on_each_pair's_order": {"agree": 3, "disagree": 0}, "mean_difference": 0.11, "mean_absolute_difference_as_percent_of_the_mean_size": 22.1, "mean_absolute_difference_in_changes_between_members_as_percent_of_their_mean_size": 1.6}, "RPBE against r²SCAN+rVV10": {"on_each_member's_sign": {"agree": 2, "disagree": 1}, "on_each_pair's_order": {"agree": 3, "disagree": 0}, "mean_difference": 0.727, "mean_absolute_difference_as_percent_of_the_mean_size": 146.3, "mean_absolute_difference_in_changes_between_members_as_percent_of_their_mean_size": 1.6}}}]}